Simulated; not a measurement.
{"formula": "BaMg5Zn2", "space_group": "Immm", "property": "orbital make-up of the electronic states", "method": {"name": "r²SCAN, with Löwdin's projections of the states", "program": "our DFT code", "known_error": "In our tests on 61 crystals, our DFT code and VASP agreed within 0.05 eV on a centre and 1 point on a share nine times in ten, but another choice of orbitals often changes a share by 10 to 60% of itself, and typically moves a centre by 0.1 eV, or by 0.3 for an early metal's d and 0.7 for a metal's p."}, "notes": ["Our DFT code projects the states on free atoms' orbitals, made orthogonal by Löwdin's method, and our own script averages over energy, so counts and shares are approximate.", "A shell's centre is the mean energy of the middle 80% of its filled states, over all its element's atoms, and its marks are the means around their 10% and 90% points. Its count includes its share of the bonds, so a formally empty shell has one too.", "In our tests against measurement (in arXiv:1505.05245 and arXiv:2007.11150), r²SCAN put the d states of Zn and Cd 1.6 to 3.2 eV too high.", "Energies are from the Fermi level, and states are counted down to −17 eV. A shell may have gaps between its marks, so its centre is a mean and needn't be a level. Weight in a distant band can pull a mark far out, and the centre too.", "Densities of states are of both spins, and are converged to about 5%, except beside narrow peaks and in dips. Those at the Fermi level are averaged over about 0.1 eV, so beside a steep edge they take in its tail.", "The empty d shell of Ba is projected on for the shares, and not for the counts.", "The d shell of Ba is wide enough to take in part of the neighbours' states, so its weight at the Fermi level can be too high.", "These states are calculated without spin–orbit coupling, which would split Ba 5p."], "caution": "Some of these results are doubtful; see the notes after them.", "structure": {"cell": {"a": 4.411, "b": 8.258, "c": 10.97}, "sites": [["Ba", "2a", 0, 0, 0], ["Mg", "2d", 0.5, 0, 0.5], ["Mg", "8l", 0, 0.185, 0.3411], ["Zn", "4j", 0.5, 0, 0.2498]], "relaxed_in": "r²SCAN", "starting_structure": "a calculated one from the Open Quantum Materials Database"}, "values": {"filled_shells": {"Ba 5p": {"electrons_per_atom": 6.0, "centre_eV": -13.75, "lower_mark_eV": -13.8, "upper_mark_eV": -13.6}, "Zn 3d": {"electrons_per_atom": 10.0, "centre_eV": -7.32, "lower_mark_eV": -7.4, "upper_mark_eV": -7.3}}, "states_at_the_fermi_level_per_eV_per_atom": 0.48, "mean_states_per_eV_per_atom_in_ranges_from_the_fermi_level": {"−1.5 to 0 eV": 0.48, "−0.3 to 0 eV": 0.52, "0 to 0.3 eV": 0.49, "0 to 1.5 eV": 0.37}, "shares_at_the_fermi_level_percent": {"Ba 5d": 28, "the rest": 72}, "states_at_the_fermi_level_per_eV_per_atom_of_its_element": {"Ba 5d": 1.07, "Zn 3d": 0.005}}, "ground_state": {"method": "r²SCAN", "program": "our DFT code", "energy_above_hull_meV_per_atom": 5, "magnetic_order": "none"}, "notes_on_the_results": {"notes": ["Within 1.5 eV of the Fermi level the density of states, per eV and atom and averaged over about 0.1 eV, is highest (0.67) at −0.45 eV. It stays above half of that from −1.98 to +0.58 eV, which reaches beyond those 1.5 eV. Within 1.5 eV of the Fermi level it is lowest (0.30) at +0.70 eV.", "The rest of the states lies in shells that aren't named, such as most elements' outer s, or in no orbital, as between the atoms. At the Fermi level it is so large that the named shells are a poor description. Most metals' empty p shells aren't projected on, so their neighbours' counts and shares take in part of that weight."]}, "run_times": {"this_property": ["Our DFT code, r²SCAN single point with density of states, 2 runs (8 atoms, 9×9×9 k-mesh, 17×17×17 k-mesh for the density of states): 37 to 42 s each on 16 vCPUs (AMD EPYC).", "Of these, the runs added for the analysis of the shells (methods run: r²SCAN) used 9.9 vCPU-minutes.", "Of these, the runs added for the analysis of the Fermi level (methods run: r²SCAN) used 11 vCPU-minutes.", "A calculation may also rest on runs that weren't added for it."]}}